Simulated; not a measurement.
{"formula": "Rb2HgCdBr6", "space_group": "C2/m", "property": "band gap", "method": {"name": "HSE06, without phonons or spin–orbit coupling, but for the values that name the coupling", "program": "dft", "known_error": "In our tests on 31 oxides and halides of Zn, Cd, Ga, In, Ge, Sn or Sb, HSE06's gap was nearly always narrower than the measured one, by 0.55 eV on average."}, "notes": ["The change that spin–orbit coupling makes to the gap is from HSE06 made self-consistent with it.", "Coordinates of k are in the reciprocal axes of the conventional cell."], "values": {"band_gap_eV": 1.75, "gap_type": "indirect", "valence_top_at": "zone-boundary point k = (0, 0, 0.5)", "conduction_bottom_at": "Γ", "least_direct_gap_eV": 1.86, "least_direct_gap_at": "Γ", "band_gap_with_spin_orbit_eV": 1.72, "least_direct_gap_with_spin_orbit_eV": 1.82}, "structure": {"cell": {"a": 10.504, "b": 11.453, "c": 7.41, "beta": 133.19}, "sites": [["Rb", "4g", 0, 0.2511, 0], ["Hg", "2c", 0, 0, 0.5], ["Cd", "2d", 0, 0.5, 0.5], ["Br", "4h", 0, 0.2591, 0.5], ["Br", "4i", 0.1752, 0, 0.3658], ["Br", "4i", 0.3179, 0, 0.0118]], "relaxed_in": "r²SCAN+rVV10", "starting_structure": "a calculated one from the Alexandria database"}, "ground_state": {"method": "r²SCAN+rVV10", "program": "dft", "energy_above_hull_meV_per_atom": 36, "band_gap_eV": 1.25, "band_gap_with_spin_orbit_eV": 1.23, "magnetic_order": "none"}, "notes_on_the_results": {"notes": ["The remaining notes are on the crystal's structure and ground state.", "The crystal's relaxation began in space group P-1 with 10 atoms in the primitive cell, and ended within 0.03 Å of the higher symmetry of space group C2/m."]}, "run_times": {"this_property": ["HSE06 single point with band energies (10 atoms, 48 k-points, bands at 2 k-points): 36 s on 32 vCPUs (Intel Xeon).", "HSE06 single point with band energies (10 atoms, 3×3×3 k-mesh, bands at 1 k-point): 12 s on 16 vCPUs (Intel Xeon).", "HSE06+SOC single point with band energies (10 atoms, 3×3×3 k-mesh, bands at 1 k-point): 2.2 min on 16 vCPUs (Intel Xeon).", "Together these used 57 vCPU-minutes."]}}